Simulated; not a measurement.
{"title": "In in place of Ga, by its depth in GaN(0001)-2×2 with Ga adatoms", "sort": "surface segregation", "process": "epitaxy on GaN from the vapour, or its doping, pretreatment or contamination", "equation": "In (deep) + Ga (shallow) → In (shallow) + Ga (deep)", "surface": "GaN(0001)-2×2 with Ga adatoms: the face that ends in Ga, with one adatom over a second-layer atom (the T4 site) and one rest atom in each 2×2 unit. It is clean.", "series": [{"series": "surface segregation, as the dopant changes (its sublattice: cation sites; crystal: GaN; face: (0001)-2×2 with metal adatoms; cover: none)", "what_changes": "the dopant", "here": "In"}, {"series": "surface segregation, as the crystal changes (dopant: In; its sublattice: cation sites; face: (0001)-2×2 with metal adatoms; cover: none)", "what_changes": "the crystal", "here": "GaN"}, {"series": "surface segregation, as the face changes (dopant: In; its sublattice: cation sites; crystal: GaN; cover: none)", "what_changes": "the face", "here": "(0001)-2×2 with metal adatoms"}, {"series": "surface segregation, as the strain changes (dopant: In; its sublattice: cation sites; crystal: GaN; face: (0001)-2×2 with metal adatoms; cover: none)", "what_changes": "the strain", "here": "none"}], "method": {"slab": "The slab has 10 atomic layers, and was built at the bulk's r²SCAN+rVV10 lattice constants. Its lowest two layers are held, as is the underside's ending of H on three dangling bonds in four and BF₃ on the fourth. The top's reconstruction and cover were chosen, and weren't tested against others. The dopant was relaxed from the lattice's sites. No other form, such as an interstitial, was searched for. For this record DFT relaxed all but the 45 held atoms of the slab's 144 (Ga₆₂InB₃N₆₀H₉F₉), in a periodic cell of 11.01 by 11.01 Å at 120° (1.05 nm²) that is 27.5 Å high.", "dft": "Plane-wave PAW DFT in our DFT code, with a cutoff of 570 eV (around which the plane waves fade out), a 2×2 mesh of k-points shifted from Γ by 0.5 and 0.5 of a step, Gaussian smearing of 0.02 eV and a dipole correction. Structures were converged on r²SCAN+rVV10's own forces, to 0.03 eV/Å unless a doubt says otherwise, by our optimiser, in which a learned potential only chooses the next point. Each energy is then a single point with a search for lower electronic states, magnetic ones included. The values in HSE06-D3(BJ), rev-vdW-DF2 and RPBE are such single points on r²SCAN+rVV10's structures, and not those methods' own minima or saddles. RPBE has no dispersion term, so can put a state that dispersion binds, as it does a large adsorbed molecule, far too high.", "search": "Each slab was relaxed by DFT from the built lattice, with no search for rebuilt forms, so a lower form may exist."}, "known_errors": ["This sort of step missed our check against measurements. Against 6 measured segregation enthalpies on Si(001) and Ge(001), r²SCAN+rVV10 was off by 0.29 eV on average (53% of their mean size), and too low in 4. On the same structures the error was 0.30 eV (53%) in HSE06-D3(BJ), 0.26 eV (47%) in rev-vdW-DF2, 0.28 eV (51%) in RPBE. Of 9 differences over 0.3 eV between those cases, r²SCAN+rVV10 had the right sign in 8, and was off by 0.39 eV (72%) on average. The references are all one laboratory's, from growth that may not have reached equilibrium, and no compound was checked.", "On our structures, mostly of non-metals, VASP's single points repeated 133 of r²SCAN+rVV10's barriers to 0.008 eV on average (1% of their mean size), and 159 reaction energies to 0.012 eV (1%). A finer k-mesh moved such values by under 0.01 eV on average (under 1%), and by 0.17 eV at most.", "Segregation energies can depend more on the k-mesh than that average, where the dopant gives a carrier. A dopant can also give its carrier to the surface's own states, and its energy then needn't have levelled off by the deep reference's layer.", "Energies are electronic ones, extrapolated to no smearing, with no zero-point, thermal or entropy terms and no spin–orbit coupling. They hold for this slab and coverage, and the slab's size wasn't varied for this case."], "values": [{"quantity": "segregation energy to an adatom's place", "definition": "The neutral slab's energy with the In atom there, less that with it in the fifth atomic layer, so it's negative where the shallower site is favoured. There is one In atom to 105 Å² of the face, so neither state is the dilute bulk's. Where a layer has several such sites, the lowest counts.", "eV": {"r²SCAN+rVV10": -1.3, "HSE06-D3(BJ)": -1.31, "rev-vdW-DF2": -1.37, "RPBE": -1.45}, "agreement": "The slab's 3 methods with dispersion agree on the sign, and span 0.07 eV, or 5% of r²SCAN+rVV10's value. RPBE, without dispersion, has the same sign as r²SCAN+rVV10."}, {"quantity": "segregation energy to the top atomic layer (a site that bears an adatom)", "definition": "As for the value before, at this site.", "eV": {"r²SCAN+rVV10": -0.81, "HSE06-D3(BJ)": -0.77, "rev-vdW-DF2": -0.81, "RPBE": -0.82}, "agreement": "The slab's 3 methods with dispersion agree on the sign, and span 0.04 eV, or 5% of r²SCAN+rVV10's value. RPBE, without dispersion, has the same sign as r²SCAN+rVV10."}, {"quantity": "segregation energy to the top atomic layer (a threefold site)", "definition": "As for the value before, at this site.", "eV": {"r²SCAN+rVV10": -0.57, "HSE06-D3(BJ)": -0.47, "rev-vdW-DF2": -0.59, "RPBE": -0.59}, "agreement": "The slab's 3 methods with dispersion agree on the sign, and span 0.12 eV, or 21% of r²SCAN+rVV10's value. RPBE, without dispersion, has the same sign as r²SCAN+rVV10."}, {"quantity": "segregation energy to the third atomic layer", "definition": "As for the value before, at this site.", "eV": {"r²SCAN+rVV10": 0.0, "HSE06-D3(BJ)": 0.02, "rev-vdW-DF2": -0.03, "RPBE": -0.03}, "agreement": "The slab's 3 methods with dispersion lie on both sides of zero, and span 0.05 eV."}], "states": {"about": "All of these are r²SCAN+rVV10's, unless a key names another method. An atom's number is its place in the cell, and a bonded neighbour is any atom within about 1.3 times the sum of the covalent radii, which at a saddle can be a mere contact. A slab's gap and edges are those of the whole thin slab at its k-points, surface states and underside included, so they aren't the material's own. Those points omit Γ, so they can overstate even the slab's gap, and serve only to compare states. The dipole is the whole cell's, and is positive where its positive end is on top.", "each": [{"state": "In in an adatom's place", "formula": "Ga₆₂InB₃N₆₀H₉F₉", "forms_relaxed_by_dft": 1, "bonded_neighbours_Å": {"In143": "Ga1 2.64, Ga4 2.64, Ga6 2.64"}, "bader_charges_e": {"In143": 0.1}, "gap_eV": {"r²SCAN+rVV10": 1.05, "HSE06-D3(BJ)": 1.49}, "band_edges_from_the_vacuum_eV": {"r²SCAN+rVV10": {"highest_filled": -4.74, "lowest_empty": -3.7}, "HSE06-D3(BJ)": {"highest_filled": -4.82, "lowest_empty": -3.33}}, "dipole_e_Å": 1.12, "positions_Å": "Ga1 3.67 0.01 19.14; Ga4 6.41 1.59 19.14; Ga6 3.67 3.17 19.14; In143 4.59 1.59 21.04"}, {"state": "In in the top atomic layer (a site that bears an adatom)", "formula": "Ga₆₂InB₃N₆₀H₉F₉", "forms_relaxed_by_dft": 1, "bonded_neighbours_Å": {"In6": "N20 2.21, N17 2.21, N16 2.30, Ga143 2.63"}, "bader_charges_e": {"In6": 0.89}, "gap_eV": {"r²SCAN+rVV10": 1.15, "HSE06-D3(BJ)": 1.62}, "band_edges_from_the_vacuum_eV": {"r²SCAN+rVV10": {"highest_filled": -4.88, "lowest_empty": -3.73}, "HSE06-D3(BJ)": {"highest_filled": -4.96, "lowest_empty": -3.34}}, "dipole_e_Å": 1.1, "positions_Å": "In6 3.66 3.19 19.52; N16 4.63 1.51 18.29; N17 1.77 3.21 18.39; N20 4.59 4.84 18.38; Ga143 4.78 1.25 20.88"}, {"state": "In in the top atomic layer (a threefold site)", "formula": "Ga₆₂InB₃N₆₀H₉F₉", "forms_relaxed_by_dft": 1, "bonded_neighbours_Å": {"In3": "N15 2.16, N17 2.16, N13 2.16"}, "bader_charges_e": {"In3": 1.34}, "gap_eV": {"r²SCAN+rVV10": 0.98, "HSE06-D3(BJ)": 1.33}, "band_edges_from_the_vacuum_eV": {"r²SCAN+rVV10": {"highest_filled": -4.9, "lowest_empty": -3.92}, "HSE06-D3(BJ)": {"highest_filled": -4.96, "lowest_empty": -3.63}}, "dipole_e_Å": 1.14, "positions_Å": "In3 0.92 1.59 19.27; N13 1.90 -0.11 18.37; N15 -1.04 1.59 18.37; N17 1.90 3.28 18.37"}, {"state": "In in the third atomic layer", "formula": "Ga₆₂InB₃N₆₀H₉F₉", "forms_relaxed_by_dft": 2, "bonded_neighbours_Å": {"In29": "N42 2.11, N43 2.11, N39 2.13, N17 2.16"}, "bader_charges_e": {"In29": 1.56}, "gap_eV": {"r²SCAN+rVV10": 1.14, "HSE06-D3(BJ)": 1.63}, "band_edges_from_the_vacuum_eV": {"r²SCAN+rVV10": {"highest_filled": -4.88, "lowest_empty": -3.74}, "HSE06-D3(BJ)": {"highest_filled": -4.97, "lowest_empty": -3.34}}, "dipole_e_Å": 1.1, "positions_Å": "N17 1.84 3.18 18.67; In29 1.85 3.21 16.51; N39 0.85 1.48 15.77; N42 3.80 3.18 15.72; N43 0.85 4.88 15.71"}, {"state": "In in the fifth atomic layer", "formula": "Ga₆₂InB₃N₆₀H₉F₉", "forms_relaxed_by_dft": 2, "bonded_neighbours_Å": {"In51": "N65 2.11, N63 2.11, N61 2.11, N39 2.14"}, "bader_charges_e": {"In51": 1.58}, "gap_eV": {"r²SCAN+rVV10": 1.16, "HSE06-D3(BJ)": 1.65}, "band_edges_from_the_vacuum_eV": {"r²SCAN+rVV10": {"highest_filled": -4.9, "lowest_empty": -3.74}, "HSE06-D3(BJ)": {"highest_filled": -4.99, "lowest_empty": -3.34}}, "dipole_e_Å": 1.07, "positions_Å": "N39 0.92 1.59 16.03; In51 0.92 1.59 13.89; N61 1.90 -0.12 13.13; N63 -1.05 1.59 13.14; N65 1.90 3.29 13.14"}]}, "run_times": ["r²SCAN+rVV10 relaxation in our DFT code, with the learned potential PET-MAD choosing the steps, 7 runs (144 atoms): 164 to 219 s each on 16 vCPUs (AMD EPYC).", "r²SCAN+rVV10 single point in our DFT code, with a search for lower electronic states, 7 runs (144 atoms): 286 to 445 s each on 16 vCPUs (AMD EPYC, Intel Xeon).", "rev-vdW-DF2 single point in our DFT code, with a search for lower electronic states, 5 runs (144 atoms): 227 to 320 s each on 16 vCPUs (AMD EPYC).", "RPBE single point in our DFT code, with a search for lower electronic states, 5 runs (144 atoms): 181 to 269 s each on 16 vCPUs (AMD EPYC).", "HSE06-D3(BJ) single point in our DFT code, with a search for lower electronic states, 3 runs (144 atoms): 32 s each on one H200.", "HSE06-D3(BJ) single point in our DFT code, with a search for lower electronic states, 2 runs (144 atoms): 33 to 36 s each on one H100."]}